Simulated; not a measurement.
{"formula": "CoMn2RuN4", "space_group": "P1", "property": "Mössbauer parameters", "of": {"nucleus": "99Ru"}, "method": {"name": "r²SCAN", "program": "dft", "known_error": "In our tests its isomer shifts missed 11 measured ones by 0.06 mm/s on average, of a range of 1.9."}, "notes": ["The parameters are for atoms at rest. Velocities are for the γ ray of 89.4 keV. The coupling is eQVzz, for the excited level's tabulated quadrupole moment Q of +231 mb (Stone, IAEA, INDC(NDS)-0833, 2021).", "The hyperfine field rests on the calculated magnetic order, leaves out its orbital and dipolar parts, which can be as large, and isn't given as a value. In our tests on two oxides, with parallel spins, it was 0.9 and 2.9 times the measured one.", "The isomer shift is against Ru metal, from the density at the nucleus by a straight line that is fitted to the measured shifts of 11 sites. Four of those are complex ions, which we calculated in salts of our own choice. We haven't compared this nucleus's calculated couplings with measured ones.", "The gradients are those of the magnetic state, whose order, uneven filling of the orbitals or slight distortion can give a site a gradient or an asymmetry that the structure's symmetry forbids.", "Where the asymmetry is near 1, the signs and Vzz's axis say little.", "The remaining notes are on the crystal's structure and ground state.", "r²SCAN can give a metal moments that are too large, or that the real one lacks, and can choose the wrong order.", "r²SCAN puts the magnetic metals Cr, Fe and Co too low in energy beside many of their compounds, so this crystal's energy above the hull may be too high."], "caution": "The crystal's structure or ground state is in some doubt; see the notes after the results.", "structure": {"cell": {"a": 4.302, "b": 4.475, "c": 5.344, "alpha": 114.45, "beta": 113.18, "gamma": 90.14}, "sites": [["Co", "1a", 0, 0, 0], ["Mn", "1a", 0.5708, 0.5011, 0.0175], ["Mn", "1a", 0.7928, 0.2749, 0.5154], ["Ru", "1a", 0.2738, 0.7194, 0.5073], ["N", "1a", 0.1744, 0.6294, 0.795], ["N", "1a", 0.4001, 0.3547, 0.2402], ["N", "1a", 0.6474, 0.1204, 0.7364], ["N", "1a", 0.9131, 0.8955, 0.276]], "relaxed_in": "r²SCAN", "starting_structure": "a calculated one from the Open Quantum Materials Database"}, "values": {"sites": {"Ru": {"isomer_shift_mm_per_s": -0.2, "quadrupole_coupling_mm_per_s": 0.38, "Vzz_1e21_V_per_m2": 4.92, "asymmetry": 0.87, "Vzz_axis": "at 25° to its shortest bond (to N)", "contact_hyperfine_field_T": null}}}, "ground_state": {"method": "r²SCAN", "program": "dft", "energy_above_hull_meV_per_atom": 156, "magnetic_order": "antiferromagnetic"}, "notes_on_the_results": {"notes": ["At Ru the calculation gives a contact hyperfine field of size 11.0 T.", "By Löwdin's projections, Ru's d orbitals hold 6.81 electrons, and dxy + dx²−y² − (dxz + dyz)/2 − dz² is +0.15, with z along the axis of Vzz. These counts move charge from anions to cations, so they compare only between sites with like neighbours, and to about 0.03 electron. A positive imbalance makes Vzz more positive, but uneven p orbitals, which aren't counted, often outweigh it.", "The remaining notes are on the crystal's structure and ground state.", "The crystal's relaxation began in space group I-4 with 8 atoms in the primitive cell, and didn't keep that symmetry.", "Against the structure on which the magnetic orders were first compared, the lowest one's relaxation strains the crystal by up to 2.3% and shifts atoms by up to 0.16 Å."]}, "run_times": {"this_property": ["r²SCAN single point with electric field gradients, 2 runs (16 atoms, spin-polarised): 2.3 min (528 k-points) and 3.4 min (1,120 k-points) on 16 vCPUs (AMD EPYC).", "r²SCAN single point (16 atoms, 512 k-points, spin-polarised): 1.9 min on 16 vCPUs (AMD EPYC).", "Together these used 2.0 vCPU-hours."]}}